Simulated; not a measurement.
{"formula": "AgCr(SO4)2", "space_group": "C2/m", "property": "lattice thermal conductivity", "of": {"temperature_K": 600}, "method": {"name": "the phonons' Boltzmann equation by relaxation times, with three-phonon and isotope scattering but none by spins, and wave-like tunnelling between branches, on forces from r²SCAN+U", "program": "The DFT code and phono3py 4.13, with our own scripts for the force constants", "known_error": "In our tests near 300 K, some in PBEsol, crystals that were too anharmonic for this method or had imaginary modes came out at 0.3 to 4 times the measured value."}, "notes": ["The crystal is taken as perfectly ordered, and any mixing of its elements on one kind of site, as in a solid solution, would usually lower the conductivity, and greatly if their masses differ widely.", "An element's sites are numbered in the order in which the structure lists them.", "Wavevectors q are in the reciprocal axes of the conventional cell.", "The remaining notes are on the crystal's structure and ground state.", "In our tests on oxides, the gap in r²SCAN with a U missed measured ones by 0.5 eV on average, and was about as often too wide as too narrow.", "r²SCAN+U can choose the wrong magnetic order, or give one to a crystal that really has none."], "caution": "Some of these results are doubtful; see the notes after them.", "structure": {"cell": {"a": 7.998, "b": 5.16, "c": 7.249, "beta": 91.18}, "sites": [["Ag", "2a", 0, 0, 0], ["Cr", "2c", 0, 0, 0.5], ["S", "4i", 0.3597, 0, 0.7135], ["O", "4i", 0.2401, 0, 0.5556], ["O", "4i", 0.2852, 0, 0.893], ["O", "8j", 0.0305, 0.2657, 0.3044]], "relaxed_in": "r²SCAN+U (U = 1 eV on Cr)", "starting_structure": "a calculated one from the Materials Project"}, "values": {"conductivity_W_per_m_K": null}, "ground_state": {"method": "r²SCAN+U", "program": "dft", "energy_above_hull_meV_per_atom": 0, "magnetic_order": "antiferromagnetic"}, "notes_on_the_results": {"notes": ["The conductivity isn't settled, since the fitted force constants give imaginary phonons, among them one of 15i cm⁻¹ at q = (1, 0, 1/2) (in the Brillouin zone of C2/m), moving the atoms mostly along b, with 58% of its kinetic energy on Ag and 40% on O (34% on O3), so the crystal may be unstable at 0 K in this method, though the error from the fit or the k-points can be as large in a soft mode.", "With the imaginary modes simply left out, phono3py gives 1.3 W/(m K) at 600 K, as a mean over directions, with principal values from 0.72 to 1.8. That is by relaxation times and tunnelling, and without four-phonon scattering. It may be far off, and counts as no value. In our test in DFT, five real crystals with modes of up to 110i cm⁻¹ came out at 0.3 to 1.9 times their measured conductivities.", "The forces are those of the antiferromagnetic state that was calculated, at 0 K. Its spins then have less symmetry than the crystal, so the fit averages the force constants over their domains, and misses the harmonic forces by 0.5%. Heat that the spins carry is left out, and so is their scattering of phonons. That scattering would lower the lattice's part, above all where the spins are disordered. In our test at 300 K, MnF₂, MnO and MnTe, and NiO and Fe₂O₃ with a U, came out at 0.7 to 1.4 times their measured conductivities, but Cr₂O₃ at 3.4 times.", "In its harmonic spectrum, by frozen waves, a mode at Γ or on the zone's boundary is too soft, beside the calculation's noise, to be sure of its frequency or that it's real."]}, "run_times": {"this_property": ["Drawing of randomly displaced supercells: 3 s on 4 vCPUs (AMD EPYC).", "r²SCAN+U single point, 62 runs (spin-polarised): from 9 s (72 atoms, 4 k-points) to 47 s (120 atoms, 6 k-points) on 16 vCPUs, summing to 24 min.", "PBEsol+U single point (24 atoms, 32 k-points, spin-polarised): 18 s on 4 vCPUs (AMD EPYC).", "PBEsol+U single point (24 atoms, 144 k-points, spin-polarised): 16 s on 16 vCPUs (AMD EPYC).", "PBEsol+U relaxation (24 atoms, 32 k-points, spin-polarised, 8 steps): 16 s on 16 vCPUs (AMD EPYC).", "PBEsol+U single point with band energies, 3 runs (24 atoms, 144 k-points, spin-polarised): from 30 s (bands at 15 k-points) to 48 s (bands at 135 k-points) on 16 vCPUs (AMD EPYC), summing to 1.9 min.", "PBEsol+U DFPT permittivity and Born charges with their ground state (24 atoms, 60 k-points, further k-points of its own for the field's response, spin-polarised): 2.4 min on 16 vCPUs (AMD EPYC).", "phono3py, harmonic phonons, after a fit of force constants to given forces (12 atoms, 630 q-points): 72 s on 16 vCPUs (AMD EPYC).", "phono3py, phonon Boltzmann transport by relaxation times with three-phonon scattering, after a fit of force constants to given forces (12 atoms, 630 q-points): 3.6 min on 16 vCPUs (AMD EPYC).", "Together these used 9.0 vCPU-hours."]}}